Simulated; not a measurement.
{"material": "amorphous SiO₂/largely crystalline HfO₂ with an oxide layer of 50% Eu and 50% La", "family": "dipole layers between amorphous silica and largely crystalline hafnia", "design": {"dopant": "La", "codopant": "Eu", "share": 50}, "added_cations_1e14_per_cm2": {"Eu": 3.63, "La": 3.63}, "method": "Learned potentials made this structure. NEP89 quenched the two films, and PET-MAD relaxed them, and then, with every mass set to 25 u, melted the middle of the stack at 5000 K, held it at 3200 K for 4.5 ps, cooled it to 1400 K in 9 ps and then to 100 K, and relaxed it. r²SCAN in VASP at 420 eV (PAW, Γ point, dipole correction) then relaxed it for up to 12 steps, towards 0.12 eV/Å. Atoms tagged 0 stayed where the potentials put them, and those tagged 2 moved as one body. A threshold shift is the vacuum step of a blank, which is the same stack with a layer of HfO₂, less this stack's. The learned potential is poor for open 4f shells, so it melted Y in place of Eu, and only the DFT relaxation tells the two apart. There Eu is trivalent, with its 4f electrons held in the core, so their levels are left out of the gap. Our DFT code has no PAW file of Eu, Gd or Yb with 4f in the core, so VASP calculated these cells. The undoped ones are our DFT code's.", "check_against_measurements": "This method missed its check: for six elements, differences between mean shifts were 0.32 V off, where 0.25 was allowed and predicting no change gives 0.44. That supports a large change's direction, and not its size. The other quantities are unchecked. No measured shift was compared for Eu.", "limits": "There is no silicon channel, gate metal or fixed charge, and the layer was put at the interface by hand. The potentials have no explicit long-range electrostatics. PET-MAD's energies favour large dipoles more than r²SCAN's do, so it probably exaggerates differences between layers. The slab's free faces can set its gap. The melt's height is fixed by an assumed volume for each oxide, which the added thickness mostly repeats.", "note": "This is one small glass. Its step scatters from glass to glass by 0.6 to 1.2 V, depending on the layer, so only the mean of many is a prediction. A state's shares are of its weight inside VASP's PAW spheres, and another division would give other shares.", "zero_of_the_shifts": "The blank only adds HfO₂ to HfO₂, which should shift nothing, yet its vacuum step lies 0.26 ± 0.05 V from that of the stack with no layer, for an unknown cause. So the zero of these shifts is unsure by about that much, and those from the blank were mostly more negative than the measured ones.", "threshold_shift_of_all_cells_V": {"mean": -0.536, "standard_error": 0.068, "cells": 127, "mean_from_the_stack_with_no_layer": -0.275}, "r2SCAN": {"vacuum_step_hafnia_less_silica_eV": -0.519, "slab_gap_eV": 3.997, "highest_filled_state_shares": {"Si": 0.0, "O": 0.92, "Hf": 0.06, "La": 0.01, "Eu": 0.02}, "lowest_empty_state_shares": {"Si": 0.18, "O": 0.31, "Hf": 0.01, "La": 0.46, "Eu": 0.04}, "threshold_shift_V": -1.883, "largest_force_left_eV_per_angstrom": 0.376, "dopants": {"Eu": {"effective_coordination_number": 5.09, "oxygen_bond_angstrom": 2.292, "share_of_its_oxygens_on_Si": 0.55, "share_of_its_oxygens_on_Hf": 0.65}, "La": {"effective_coordination_number": 4.52, "oxygen_bond_angstrom": 2.362, "share_of_its_oxygens_on_Si": 0.62, "share_of_its_oxygens_on_Hf": 0.5}}, "Si_O_Si_bridges": 37, "oxygens_on_one_Si": 22, "O_O_bonds": 0}, "structure_from_the_learned_potentials": {"cell_angstrom": [10.5, 10.5, 29.0], "elements": "Si O O O O O Si Si Si O O Si O O O O Si O Si O O Si Si O O O Si O O Si O O Si Si O Si O Si O O Si Si Si O O O O O Si O O O O O O O O O Si O O O Si O Si O Si O O O Si O Hf Hf Hf O O O O O O O O O O O O Hf Hf Hf O O Hf Hf Hf O Hf Hf O Hf Hf O O O O O Hf O O O Hf Hf O Hf O O O Hf O Hf O O O O O O O O Hf O O O O O O Hf Hf Hf O Hf O O O O La O O Eu O O La La O O O La Eu O O O Eu O Eu O", "tags": "11100010111010010101100000010100011110001100100101010010101101101001010122221122211221111112112221212121112211112111221221111222221221212221112211111111111111111111", "positions_angstrom": [[0.132, 4.47, 10.278], [9.3, 5.032, 9.524], [6.291, 7.3, 12.764], [1.648, 9.165, 5.387], [3.771, 7.743, 5.009], [7.476, 1.032, 5.65], [1.088, 6.564, 15.328], [8.667, 5.42, 8.063], [7.507, 3.815, 14.699], [6.089, 9.909, 16.879], [4.41, 0.255, 9.614], [5.131, 8.196, 5.796], [6.06, 7.356, 15.783], [7.151, 5.95, 7.943], [3.136, 3.356, 6.952], [8.868, 9.434, 14.164], [9.757, 3.975, 6.041], [6.035, 4.098, 15.426], [4.71, 3.02, 6.924], [4.078, 4.234, 12.91], [1.525, 4.186, 9.284], [0.182, 9.459, 6.003], [2.316, 7.725, 5.705], [6.136, 0.165, 7.672], [9.752, 8.157, 5.666], [8.655, 4.036, 7.229], [6.038, 0.501, 6.112], [1.804, 1.637, 11.546], [9.465, 2.635, 5.235], [1.07, 6.76, 12.446], [4.958, 1.707, 5.986], [1.26, 6.576, 5.286], [10.224, 6.617, 5.851], [2.358, 2.088, 15.448], [5.958, 8.768, 10.522], [5.674, 1.112, 8.952], [9.514, 1.948, 20.304], [5.891, 5.716, 6.954], [1.317, 1.88, 8.254], [0.708, 3.971, 6.758], [6.742, 8.599, 11.95], [4.401, 9.252, 10.401], [0.189, 0.71, 8.413], [9.818, 6.382, 7.422], [4.262, 5.102, 18.203], [0.458, 9.828, 7.579], [9.933, 0.17, 5.287], [3.837, 9.525, 11.896], [9.016, 1.282, 6.003], [0.77, 5.948, 13.839], [6.062, 6.858, 5.78], [10.445, 0.493, 9.959], [9.345, 1.273, 7.624], [4.539, 5.926, 7.846], [3.088, 1.346, 14.139], [2.402, 7.455, 7.315], [0.173, 8.183, 12.405], [9.585, 5.311, 5.112], [0.258, 1.433, 11.259], [3.641, 8.008, 9.602], [4.741, 8.423, 7.367], [7.937, 7.398, 17.91], [5.205, 8.599, 16.419], [5.104, 2.772, 8.469], [9.519, 9.336, 12.672], [5.697, 9.625, 5.29], [1.774, 3.389, 7.823], [2.647, 7.009, 12.456], [5.662, 4.224, 6.354], [6.366, 9.943, 12.832], [3.788, 7.325, 8.122], [9.856, 0.502, 12.334], [4.423, 4.488, 23.551], [7.923, 9.74, 23.569], [6.173, 1.824, 22.454], [7.923, 0.708, 22.177], [2.723, 7.554, 20.159], [6.427, 9.575, 19.692], [6.174, 8.446, 23.939], [4.424, 3.235, 21.966], [7.927, 8.49, 21.984], [6.125, 7.177, 20.293], [2.552, 6.288, 15.979], [6.171, 5.635, 23.984], [6.17, 0.389, 23.99], [10.37, 6.012, 16.226], [1.222, 7.723, 18.052], [2.488, 6.038, 18.183], [4.598, 8.451, 19.802], [4.476, 10.428, 13.594], [5.872, 1.146, 14.676], [4.423, 0.708, 22.169], [8.027, 3.452, 19.836], [0.861, 3.699, 19.869], [4.422, 9.742, 23.566], [0.922, 0.709, 22.17], [0.923, 4.489, 23.557], [9.754, 0.744, 18.664], [4.425, 8.488, 21.983], [5.944, 0.761, 18.755], [7.921, 4.488, 23.555], [0.718, 2.219, 18.357], [2.673, 0.392, 23.987], [8.337, 5.146, 15.007], [4.437, 7.982, 17.766], [4.459, 2.266, 18.393], [2.674, 7.078, 22.464], [9.669, 3.196, 23.93], [9.795, 10.362, 16.79], [4.213, 9.044, 15.138], [4.38, 3.758, 19.827], [0.742, 8.44, 19.852], [9.676, 8.448, 23.94], [7.936, 8.115, 19.749], [8.232, 3.993, 17.901], [6.992, 3.356, 13.222], [7.924, 5.963, 22.171], [9.672, 1.826, 22.458], [6.261, 4.481, 19.773], [9.674, 7.079, 22.465], [2.675, 5.637, 23.984], [7.818, 1.208, 18.042], [4.023, 10.314, 19.19], [9.414, 9.569, 19.652], [2.617, 2.244, 20.325], [2.674, 3.196, 23.922], [0.918, 3.236, 21.973], [9.674, 0.391, 23.991], [2.673, 1.825, 22.453], [7.922, 3.236, 21.969], [0.625, 5.63, 11.293], [9.673, 5.636, 23.985], [0.924, 5.961, 22.17], [9.633, 4.539, 20.186], [0.923, 8.487, 21.983], [2.663, 1.214, 18.626], [0.923, 9.743, 23.565], [6.174, 7.079, 22.463], [6.172, 3.194, 23.924], [4.834, 2.909, 14.259], [6.296, 1.942, 20.312], [9.719, 7.219, 20.355], [4.424, 5.961, 22.166], [2.673, 8.449, 23.937], [3.531, 2.922, 11.123], [2.469, 0.881, 16.598], [4.928, 1.704, 12.352], [7.84, 0.526, 15.806], [1.244, 10.228, 18.901], [0.707, 8.133, 15.16], [6.422, 5.48, 17.551], [4.377, 6.471, 13.793], [6.751, 1.459, 10.066], [8.329, 8.876, 11.639], [10.206, 3.006, 10.965], [8.619, 7.405, 15.572], [1.272, 9.475, 16.643], [2.601, 4.823, 20.044], [8.373, 2.577, 15.333], [3.48, 3.231, 15.694], [7.106, 1.443, 12.159], [0.875, 2.622, 15.343], [10.029, 3.888, 16.529], [1.079, 4.711, 18.056]]}, "structure_after_r2SCAN": {"cell_angstrom": [10.5, 10.5, 29.0], "elements": "Si O O O O O Si Si Si O O Si O O O O Si O Si O O Si Si O O O Si O O Si O O Si Si O Si O Si O O Si Si Si O O O O O Si O O O O O O O O O Si O O O Si O Si O Si O O O Si O Hf Hf Hf O O O O O O O O O O O O Hf Hf Hf O O Hf Hf Hf O Hf Hf O Hf Hf O O O O O Hf O O O Hf Hf O Hf O O O Hf O Hf O O O O O O O O Hf O O O O O O Hf Hf Hf O Hf O O O O La O O Eu O O La La O O O La Eu O O O Eu O Eu O", "tags": "11100010111010010101100000010100011110001100100101010010101101101001010122221122211221111112112221212121112211112111221221111222221221212221112211111111111111111111", "positions_angstrom": [[0.142, 4.443, 10.259], [9.294, 4.989, 9.511], [6.355, 7.29, 12.488], [1.648, 9.165, 5.387], [3.771, 7.743, 5.009], [7.476, 1.032, 5.65], [1.313, 6.492, 15.173], [8.667, 5.42, 8.063], [7.708, 3.82, 14.538], [6.335, 9.827, 16.682], [4.453, 0.293, 9.609], [5.131, 8.196, 5.796], [6.251, 7.298, 15.586], [7.151, 5.95, 7.943], [3.136, 3.356, 6.952], [8.987, 9.317, 14.018], [9.757, 3.975, 6.041], [6.272, 4.005, 15.354], [4.71, 3.02, 6.924], [4.253, 4.241, 12.83], [1.516, 4.187, 9.256], [0.182, 9.459, 6.003], [2.316, 7.725, 5.705], [6.136, 0.165, 7.672], [9.752, 8.157, 5.666], [8.655, 4.036, 7.229], [6.038, 0.501, 6.112], [1.867, 1.605, 11.512], [9.465, 2.635, 5.235], [1.226, 6.731, 12.302], [4.958, 1.707, 5.986], [1.26, 6.576, 5.286], [10.224, 6.617, 5.851], [2.607, 2.026, 15.287], [6.081, 8.829, 10.321], [5.718, 1.133, 8.942], [9.8, 1.824, 20.092], [5.891, 5.716, 6.954], [1.317, 1.88, 8.254], [0.708, 3.971, 6.758], [6.88, 8.597, 11.741], [4.501, 9.264, 10.338], [0.189, 0.71, 8.413], [9.818, 6.382, 7.422], [4.504, 5.031, 18.053], [0.458, 9.828, 7.579], [9.933, 0.17, 5.287], [4.009, 9.494, 11.859], [9.016, 1.282, 6.003], [1.087, 5.855, 13.681], [6.062, 6.858, 5.78], [10.474, 0.47, 9.952], [9.345, 1.273, 7.624], [4.539, 5.926, 7.846], [3.353, 1.332, 13.971], [2.402, 7.455, 7.315], [0.324, 8.145, 12.288], [9.585, 5.311, 5.112], [0.329, 1.41, 11.245], [3.685, 8.03, 9.585], [4.741, 8.423, 7.367], [8.151, 7.325, 17.753], [5.417, 8.533, 16.242], [5.104, 2.772, 8.469], [9.638, 9.256, 12.534], [5.697, 9.625, 5.29], [1.774, 3.389, 7.823], [2.792, 6.973, 12.151], [5.662, 4.224, 6.354], [6.562, 9.935, 12.652], [3.788, 7.325, 8.122], [9.926, 0.457, 12.292], [4.687, 4.364, 23.324], [8.187, 9.616, 23.342], [6.437, 1.699, 22.227], [8.187, 0.584, 21.95], [2.993, 7.442, 19.941], [6.682, 9.485, 19.484], [6.439, 8.322, 23.711], [4.688, 3.111, 21.739], [8.191, 8.365, 21.756], [6.383, 7.09, 20.072], [2.784, 6.319, 15.832], [6.435, 5.511, 23.756], [6.434, 0.265, 23.763], [10.615, 5.929, 16.072], [1.448, 7.606, 17.894], [2.742, 5.963, 18.104], [4.864, 8.385, 19.616], [4.728, 10.432, 13.472], [6.114, 1.144, 14.485], [4.687, 0.583, 21.942], [8.267, 3.298, 19.63], [1.111, 3.582, 19.671], [4.687, 9.618, 23.339], [1.187, 0.585, 21.942], [1.187, 4.365, 23.329], [10.059, 0.624, 18.439], [4.689, 8.363, 21.755], [6.215, 0.667, 18.546], [8.186, 4.363, 23.327], [0.986, 2.128, 18.147], [2.937, 0.268, 23.76], [8.506, 5.164, 14.855], [4.646, 7.933, 17.589], [4.734, 2.177, 18.224], [2.939, 6.954, 22.236], [9.934, 3.072, 23.702], [10.141, 10.266, 16.593], [4.394, 9.046, 15.007], [4.617, 3.67, 19.637], [0.984, 8.362, 19.658], [9.94, 8.324, 23.712], [8.195, 8.052, 19.579], [8.412, 3.85, 17.692], [7.105, 3.474, 13.058], [8.188, 5.839, 21.944], [9.936, 1.702, 22.231], [6.516, 4.341, 19.594], [9.939, 6.955, 22.237], [2.939, 5.512, 23.757], [8.109, 1.11, 17.847], [4.302, 10.234, 18.993], [9.682, 9.461, 19.426], [2.878, 2.157, 20.12], [2.938, 3.072, 23.694], [1.182, 3.112, 21.745], [9.938, 0.267, 23.764], [2.937, 1.701, 22.225], [8.187, 3.112, 21.742], [0.633, 5.623, 11.221], [9.937, 5.512, 23.757], [1.189, 5.836, 21.943], [9.875, 4.402, 19.93], [1.188, 8.362, 21.755], [2.942, 1.126, 18.441], [1.187, 9.618, 23.338], [6.438, 6.954, 22.235], [6.436, 3.07, 23.696], [5.052, 2.906, 14.139], [6.596, 1.798, 20.109], [9.968, 7.129, 20.15], [4.688, 5.837, 21.938], [2.937, 8.324, 23.709], [3.623, 2.895, 11.111], [2.784, 0.838, 16.436], [5.136, 1.721, 12.225], [8.13, 0.475, 15.6], [1.536, 10.139, 18.738], [0.857, 8.04, 14.948], [6.656, 5.393, 17.398], [4.491, 6.494, 13.586], [6.88, 1.5, 9.947], [8.485, 8.792, 11.461], [10.234, 2.969, 10.949], [8.881, 7.381, 15.498], [1.686, 9.318, 16.427], [2.844, 4.733, 19.896], [8.624, 2.545, 15.005], [3.684, 3.205, 15.555], [7.389, 1.504, 12.052], [1.117, 2.489, 15.138], [10.285, 3.784, 16.359], [1.37, 4.623, 17.892]]}, "run_times": ["melt and quench of 2 cells with the learned potential PET-MAD, 64 runs (164 atoms): 2,066 to 4,894 s each on 4 vCPUs (AMD EPYC, Intel Xeon).", "r²SCAN relaxation in VASP, 127 runs (164 atoms): 2,316 to 6,812 s each on 16 vCPUs (AMD EPYC, Intel Xeon).", "HSE06 single point in VASP, 4 runs (164 atoms): 1,960 to 2,099 s each on 16 vCPUs (AMD EPYC)."]}